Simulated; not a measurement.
{"formula": "Sr2HgO2I2", "space_group": "C2/m", "property": "relaxed structure and formation energy", "method": {"name": "r²SCAN+rVV10", "program": "dft"}, "notes": ["A learned potential took the relaxation's first steps, and DFT finished it. No distortion of lower symmetry was looked for, except any that an order of spins or orbitals brings, so the crystal may be unstable against one.", "The values with spin–orbit coupling rest on a further run, with no atom moved. All the others leave it out.", "The hull is built from a list of measured and predicted phases of these elements, in the same method. Most of those were relaxed by a learned potential and then loosely by DFT, which in a few left the potential's cell as it was.", "Our list of phases has no other structure of this formula, so none was compared.", "The gap in r²SCAN+rVV10 is typically 20 to 30% too narrow, by our tests.", "With spin–orbit coupling a gap in r²SCAN+rVV10 is usually too narrow, so it needn't be nearer the real one than the gap without."], "values": {"formation_energy_eV_per_atom": -2.007, "energy_above_hull_meV_per_atom": 0, "cohesive_energy_eV_per_atom": 3.9, "band_gap_eV": 3.23, "gap_is_direct": false, "least_direct_gap_eV": 3.65, "density_g_per_cm3": 6.09, "volume_Å3_per_atom": 25.79, "magnetic_order": "none", "formation_energy_with_spin_orbit_eV_per_atom": -2.003, "band_gap_with_spin_orbit_eV": 3.12, "least_direct_gap_with_spin_orbit_eV": 3.42, "dimensions_of_bonding": 3, "is_polar": false, "nearest_neighbours_Å": {"Hg–O": 2.02, "Sr–O": 2.44, "Hg–I": 3.42}, "neighbours": {"Sr": "3 O (2 at 2.44 and 1 at 2.47 Å), 5 I (2 at 3.54, 1 at 3.56 and 2 at 3.69 Å) and 3 Hg (2 at 3.70 and 1 at 3.75 Å)", "Hg": "2 O at 2.02 Å (180° apart) and 4 I at 3.42 Å", "O": "1 Hg at 2.02 Å and 3 Sr (2 at 2.44 and 1 at 2.47 Å)", "I": "2 Hg at 3.42 Å and 5 Sr (2 at 3.54, 1 at 3.56 and 2 at 3.69 Å)"}, "shortest_distances_of_other_pairs_Å": {"Sr–Sr": 3.79}, "lowest_mixture_of_other_formulas": [{"formula": "Sr4OI6", "space_group": "P6_3mc", "share_of_atoms": 0.456, "formation_energy_eV_per_atom": -2.19, "structure_is_from": "the Materials Project"}, {"formula": "SrHgO2", "space_group": "R-3m", "share_of_atoms": 0.439, "formation_energy_eV_per_atom": -1.876, "structure_is_from": "the Materials Project"}, {"formula": "HgI", "space_group": "I4/mmm", "share_of_atoms": 0.066, "formation_energy_eV_per_atom": -0.295, "structure_is_from": "the Materials Project"}, {"formula": "Sr5I2O12", "space_group": "Pnma", "share_of_atoms": 0.039, "formation_energy_eV_per_atom": -2.156, "structure_is_by_analogy": true}], "energy_above_that_mixture_meV_per_atom": -82}, "structure": {"cell": {"a": 12.119, "b": 4.182, "c": 8.543, "beta": 123.5}, "sites": [["Sr", "4i", 0.1981, 0, 0.7845], ["Hg", "2a", 0, 0, 0], ["O", "4i", 0.1875, 0, 0.0653], ["I", "4i", 0.421, 0, 0.6359]], "relaxed_in": "r²SCAN+rVV10", "before_relaxation": {"source": "a calculated one from the Alexandria database", "space_group": "C2/m", "cell": {"a": 12.284, "b": 4.241, "c": 8.738, "beta": 122.91}, "sites": [["Sr", "4i", 0.1988, 0, 0.7885], ["Hg", "2a", 0, 0, 0], ["O", "4i", 0.1885, 0, 0.0658], ["I", "4i", 0.4224, 0, 0.6376]]}}, "notes_on_the_results": {"notes": ["Through its 3 O and 5 I, Sr shares faces with 3 Sr and 1 Hg, edges with 6 Sr and 3 Hg, and corners with 4 Sr and 4 Hg. Through its 2 O and 4 I, Hg shares faces with 2 Sr, edges with 6 Sr and 2 Hg, and corners with 8 Sr.", "The formation energy is relative to fcc Sr (ferromagnetic in r²SCAN+rVV10, unlike the real metal; the moments lower that metal by about 8 meV per Sr atom), solid Hg, O₂ molecules and solid I₂.", "The relaxed crystal is itself among the listed phases, one from Alexandria.", "No moments survive from a start with parallel spins.", "The band gap is indirect, from a point near k = (0.99, 0.11, −0.5) to Γ. The least direct gap lies at Γ. Here k is in the reciprocal axes of the conventional cell."], "on_the_method": {"known_error": "On compounds with a large volume per atom in our tests, it missed measured formation enthalpies by 0.06 eV per atom and volumes by 1.7% on average. Its competing phases and elements may have used any of our builds. Put on one zero, their energies agreed within 0.13 meV per atom in nine of ten, but about one magnetic run in fifty ended in another state."}}, "run_times": {"relaxation_and_ground_state": ["The learned potential PET-MAD, first guess at the structure, which DFT may not use (7 atoms): 12 s on 4 vCPUs (Intel Xeon).", "r²SCAN+rVV10 single point, 3 runs (7 atoms): from 7 s (36 k-points) to 12 s (60 k-points, spin-polarised) on 4 vCPUs, summing to 27 s.", "r²SCAN+rVV10 relaxation (7 atoms, 60 k-points, 6 steps): 18 s on 4 vCPUs (Intel Xeon Platinum 8375C).", "r²SCAN+rVV10 single point with band energies, 3 runs (7 atoms, 60 k-points): from 11 s (bands at 20 k-points) to 20 s (bands at 107 k-points) on 4 vCPUs (Intel Xeon), summing to 49 s.", "r²SCAN+rVV10+SOC single point with band energies (7 atoms, 36 k-points, bands at 12 k-points): 25 s on 4 vCPUs (Intel Xeon Platinum 8259CL).", "r²SCAN+rVV10+SOC single point with band energies (7 atoms, 36 k-points, with a search for the band edges over many further k-points): 3 s on one H100 GPU.", "Together these used 8.7 vCPU-minutes and 3 s of an H100."]}}